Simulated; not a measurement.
{"formula": "Ag5Br4F", "space_group": "R3m", "property": "Bader charges", "method": {"name": "r²SCAN+rVV10, with Bader's analysis of the density", "program": "our DFT code", "known_error": "In our tests on over 100 crystals, our DFT code's and VASP's mean charges of an element differed by 0.01 e in the median, and by about 0.3 e at most, in perchlorates, where our DFT code's match a calculation with all the electrons."}, "notes": ["Sites are numbered by element in the order of the structure's list, and are given only where an element's atoms differ by 0.05 e or more.", "A Bader charge is not an oxidation state: in a salt it's usually smaller, and in an alloy it also counts how the atoms share the space.", "Our own script averages the atoms' charges, and gives any maximum of the density on a bond between two like atoms of a non-metal or metalloid to those atoms.", "The remaining notes are on the crystal's structure and ground state.", "r²SCAN+rVV10 puts Cu's and Ag's filled d levels too high, so such a compound's gap is typically 1 to 2 eV too narrow, and can close."], "caution": "The crystal's structure or ground state is in some doubt; see the notes after the results.", "values": {"mean_charges_e": {"Ag": 0.52, "Br": -0.47, "F": -0.73}, "charges_of_unlike_sites_e": {"Ag1": 0.66, "Ag2": 0.48, "Ag3": 0.51, "Ag4": 0.48, "Ag5": 0.48}, "mean_basin_volumes_Å3": {"Ag": 23.6, "Br": 33.0, "F": 15.1}}, "structure": {"cell": {"a": 4.204, "c": 51.926}, "sites": [["Ag", "3a", 0, 0, 0], ["Ag", "3a", 0, 0, 0.1873], ["Ag", "3a", 0, 0, 0.3753], ["Ag", "3a", 0, 0, 0.5934], ["Ag", "3a", 0, 0, 0.7812], ["Br", "3a", 0, 0, 0.1362], ["Br", "3a", 0, 0, 0.5423], ["Br", "3a", 0, 0, 0.7302], ["Br", "3a", 0, 0, 0.948], ["F", "3a", 0, 0, 0.3325]], "relaxed_in": "r²SCAN+rVV10", "starting_structure": "a calculated one from the Alexandria database"}, "ground_state": {"method": "r²SCAN+rVV10", "program": "our DFT code", "energy_above_hull_meV_per_atom": 115, "magnetic_order": "none"}, "notes_on_the_results": {"notes": ["The remaining notes are on the crystal's structure and ground state.", "The crystal's relaxation moved far from the starting structure."]}, "run_times": {"this_property": ["Our DFT code, r²SCAN+rVV10 single point with Bader charges (10 atoms, 196 k-points): 56 s on 4 vCPUs (Intel Xeon)."]}}